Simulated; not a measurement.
{"formula": "K2Co(SeO3)2", "space_group": "C2/m", "property": "effective masses", "method": {"name": "r²SCAN+U without spin–orbit coupling or phonons, as the bare bands' conductivity masses, averaged over each edge's carriers at 300 K", "program": "The DFT code and BoltzTraP2 26.3.1"}, "notes": ["A carrier's mass is the harmonic mean over directions.", "The distance to the next band is the least at one k-point, among the states within 0.1 eV of the edge.", "The masses are averaged over magnetic domains.", "The moments are held in their order, which a real crystal may have lost at 300 K. Another order, even of nearly the same energy, can halve or double a heavy mass.", "Values are capped at 50 mₑ. A heavier mass is only rough, and the interpolation's noise can make it far too light.", "These masses can depend strongly on the U, and with the same U two codes differed by a quarter in one of our tests. Real carriers in such a crystal may hop as small polarons, which are left out.", "The remaining notes are on the crystal's structure and ground state.", "In our tests on oxides, the gap in r²SCAN with a U missed measured ones by 0.5 eV on average, and was about as often too wide as too narrow.", "r²SCAN+U can choose the wrong magnetic order, or give one to a crystal that really has none."], "caution": "Some of these results are doubtful; see the notes after them.", "values": {"electron_mass_mₑ": "over 50", "electron_masses_by_direction_mₑ": {"along b": 46, "along a": "over 50", "normal to the ab plane": "over 50"}, "electron_density_of_states_mass_mₑ": 21, "effective_density_of_conduction_states_at_300_K_per_cm3": 2.5e+21, "distance_to_the_next_conduction_band_of_its_spin_eV": 0.73, "hole_mass_mₑ": 16, "hole_masses_by_direction_mₑ": {"along b": 9.8, "along a": 13, "normal to the ab plane": "over 50"}, "hole_density_of_states_mass_mₑ": 15, "effective_density_of_valence_states_at_300_K_per_cm3": 1.4e+21, "distance_to_the_next_valence_band_of_its_spin_eV": 0.04}, "structure": {"cell": {"a": 9.587, "b": 5.515, "c": 6.942, "beta": 117.13}, "sites": [["K", "4i", 0.1939, 0, 0.5824], ["Co", "2a", 0, 0, 0], ["Se", "4i", 0.3696, 0, 0.107], ["O", "4i", 0.2496, 0, 0.2266], ["O", "8j", 0.0104, 0.2579, 0.7785]], "relaxed_in": "r²SCAN+U (U = 2.3 eV on Co)", "starting_structure": "a calculated one from the Materials Project"}, "ground_state": {"method": "r²SCAN+U", "program": "dft", "energy_above_hull_meV_per_atom": 0, "magnetic_order": "antiferromagnetic"}, "notes_on_the_results": {"notes": ["Electrons: 45.7 mₑ along b, 120 along a and 1200 normal to the ab plane, with a harmonic mean of 97. Their density-of-states mass, with all bands and valleys, is 21.2 mₑ. At the edge's own wavevector, the next band of its spin lies 0.86 eV higher. Among the states within 0.1 eV of the edge, that vertical distance falls to about 0.73 eV.", "Holes: 9.76 mₑ along b, 12.7 along a and 490 normal to the ab plane, with a harmonic mean of 16.4. Their density-of-states mass, with all bands and valleys, is 14.5 mₑ. At the edge's own wavevector, the next band of its spin lies 0.18 eV lower. Among the states within 0.1 eV of the edge, that vertical distance falls to about 0.04 eV.", "The magnetic cell is twice as large as the crystal's primitive cell. That folds the bands, so the next band can be the same one, brought from another wavevector.", "The remaining notes are on the crystal's structure and ground state.", "The crystal's structure is within 0.1 Å of space group R-3m."], "on_the_method": {"known_error": "We have no test on magnets or on bands as narrow as its electrons' and holes', whose masses depend strongly on the functional and the U, and whose real carriers often hop as small polarons."}}, "run_times": {"this_property": ["r²SCAN+U single point with band energies, 4 runs (22 atoms, 160 k-points, spin-polarised): from 70 s (bands at 295 k-points) to 79 s (bands at 320 k-points) on 16 vCPUs, summing to 5.0 min.", "BoltzTraP2, band interpolation and Boltzmann transport (22 atoms, 10 bands, 345 irreducible k-points): 5 s on 4 vCPUs (Intel Xeon).", "Together these used 81 vCPU-minutes."]}}